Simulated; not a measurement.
{"formula": "CaCu3O4", "space_group": "Pm-3n", "property": "lattice thermal conductivity", "of": {"temperature_K": 600}, "method": {"name": "the phonons' Boltzmann equation with three-phonon, four-phonon and isotope scattering but none by spins, and wave-like tunnelling between branches, on forces from r²SCAN", "program": "The DFT code, phono3py 4.13 and FourPhonon 1.3, with our own scripts for the force constants", "known_error": "In our test of r²SCAN near 300 K on 44 crystals that are bonded in three dimensions, it lay typically 13% above single crystals' measured values and 50% above polycrystals', and one in ten was off by a factor of 2. None of those was a metal or a magnet, or held hydrogen."}, "notes": ["The crystal is taken as perfectly ordered, and any mixing of its elements on one kind of site, as in a solid solution, would usually lower the conductivity, and greatly if their masses differ widely.", "The conductivity is a mean over directions, for the perfect lattice as it is at 0 K, whether or not that survives to this temperature.", "The force constants were fitted to the forces in 20 randomly displaced supercells, without the long-range forces of Born charges, for which the crystal's gap in r²SCAN is too narrow.", "The strongest bonds set the cubic forces' share, which says little of a loosely held atom.", "The carriers' medians are weighted by the heat that each mode carries, and that of the free path needn't be the product of the other two. These medians follow whichever modes still carry the heat, so more scattering can raise them.", "Branches are counted from the lowest at each wavevector.", "The phonons' mesh has 343 wavevectors, and a listed mode's share of the heat is that of all its equivalent wavevectors together. The modes nearest Γ also stand for the longer waves that the mesh misses, so their shares, and those of the lowest frequencies, depend on the mesh.", "Tunnelling between branches is in the conductivity, and is left out of the shares of the heat and of the medians.", "The grains' walls are taken to scatter every phonon.", "The heat capacity and the diffusivity too are the vibrations' alone.", "Wavevectors q are in the reciprocal axes of the conventional cell.", "The remaining notes are on the crystal's structure and ground state.", "r²SCAN can choose the wrong magnetic order, or give one to a crystal that really has none."], "caution": "The crystal's structure or ground state is in some doubt; see the notes after the results.", "values": {"conductivity_W_per_m_K": 7.1, "isotopically_pure_conductivity_W_per_m_K": 7.2, "conductivity_in_100_nm_grains_W_per_m_K": 5.7, "frequency_below_which_heat_is_carried_in_100_nm_grains_cm-1": {"50%": 115, "90%": 307}, "percent_of_heat_by_the_lowest_three_branches_in_100_nm_grains": 66, "lattice_thermal_diffusivity_mm2_per_s": 1.9, "isochoric_heat_capacity_MJ_per_m3_K": 3.67, "heat_carriers": {"median_free_path_nm": 18, "median_speed_km_per_s": 3.6, "median_lifetime_ps": 5.0, "percent_of_heat_capacity_that_carries_half_the_heat": 1.4}, "frequency_below_which_heat_is_carried_cm-1": {"50%": 96, "90%": 261}, "percent_of_heat_by_frequency_cm-1": {"0 to 100": 52, "100 to 150": 28, "150 to 200": 5, "200 to 250": 3, "250 to 300": 4, "300 to 350": 1, "350 to 400": 1, "400 to 450": 3, "over 450": 3}, "percent_of_heat_by_branch": {"1": 17, "2": 27, "3": 29, "4": 5, "5": 2, "6": 0, "7 to 48": 20}, "modes_that_carry_the_most_heat": [{"branch": 3, "at": "q = (1/7, 0, 0)", "equivalent_wavevectors": 6, "frequency_cm-1": 64, "speed_km_per_s": 7.0, "lifetime_ps": 16, "percent_of_heat": 9.5}, {"branch": 2, "at": "q = (1/7, 1/7, 0)", "equivalent_wavevectors": 12, "frequency_cm-1": 53, "speed_km_per_s": 4.2, "lifetime_ps": 19, "percent_of_heat": 7.0}, {"branch": 3, "at": "q = (1/7, 1/7, 0)", "equivalent_wavevectors": 12, "frequency_cm-1": 80, "speed_km_per_s": 6.2, "lifetime_ps": 7.0, "percent_of_heat": 5.5}, {"branch": 3, "at": "q = (2/7, 1/7, 0)", "equivalent_wavevectors": 24, "frequency_cm-1": 123, "speed_km_per_s": 4.7, "lifetime_ps": 5.6, "percent_of_heat": 4.0}, {"branch": 2, "at": "q = (2/7, 1/7, 0)", "equivalent_wavevectors": 24, "frequency_cm-1": 73, "speed_km_per_s": 4.3, "lifetime_ps": 6.0, "percent_of_heat": 3.7}, {"branch": 2, "at": "q = (2/7, 1/7, 1/7)", "equivalent_wavevectors": 24, "frequency_cm-1": 79, "speed_km_per_s": 3.8, "lifetime_ps": 6.3, "percent_of_heat": 2.8}, {"branch": 3, "at": "q = (2/7, 1/7, 1/7)", "equivalent_wavevectors": 24, "frequency_cm-1": 128, "speed_km_per_s": 4.2, "lifetime_ps": 4.3, "percent_of_heat": 2.4}, {"branch": 3, "at": "q = (2/7, 0, 0)", "equivalent_wavevectors": 6, "frequency_cm-1": 117, "speed_km_per_s": 5.1, "lifetime_ps": 9.9, "percent_of_heat": 2.2}], "heat_capacity_weighted_anharmonic_linewidth_percent_of_frequency": 2.7, "cubic_forces_at_classical_thermal_displacements_percent_of_harmonic": 27, "four_phonon_percent_of_heat_carrying_phonons_scattering": 9, "tunnelling_percent_of_conductivity": 10}, "structure": {"cell": {"a": 5.544}, "sites": [["Ca", "2a", 0, 0, 0], ["Cu", "6c", 0.25, 0, 0.5], ["O", "8e", 0.25, 0.25, 0.25]], "relaxed_in": "r²SCAN", "starting_structure": "a calculated one from the Materials Project"}, "ground_state": {"method": "r²SCAN", "program": "dft", "energy_above_hull_meV_per_atom": 0, "magnetic_order": "antiferromagnetic"}, "notes_on_the_results": {"notes": ["The forces are those of the antiferromagnetic state that was calculated, at 0 K. Its spins then have less symmetry than the crystal, so the fit averages the force constants over their domains, and misses the harmonic forces by 3.6%. Heat that the spins carry is left out, and so is their scattering of phonons. That scattering would lower the lattice's part, above all where the spins are disordered. In our test at 300 K, MnF₂, MnO and MnTe, and NiO and Fe₂O₃ with a U, came out at 0.7 to 1.4 times their measured conductivities, but Cr₂O₃ at 3.4 times.", "The conductivity would be 9% higher without four-phonon scattering, and unchanged in the relaxation-time approximation.", "Our own correction for the longest sound waves, which phono3py's mesh samples poorly, gives 12% of the conductivity.", "Tunnelling isn't calculated again for the mean values without four-phonon scattering, with one isotope of each element and in grains, but is held at 0.69 W/(m K).", "By the fitted force constants, the lowest optical mode at Γ is 152 cm⁻¹, with 74% of its kinetic energy on Cu and 26% on O; and the lowest mode of the waves that double the cell, at X, is 82 cm⁻¹, moving the atoms mostly across the wavevector, with 65% of its kinetic energy on Cu and 26% on O.", "A separate calculation of its harmonic spectrum, by frozen waves, found no imaginary mode at its own wavevectors.", "The remaining notes are on the crystal's structure and ground state.", "In its magnetic order, a distortion strains the crystal by up to 0.2% and shifts atoms by up to 0.03 Å, which is averaged out in the structure that is given.", "Without a U, the gap in r²SCAN of a compound with moments on an open d shell can be several times too narrow."]}, "run_times": {"this_property": ["Drawing of randomly displaced supercells: 2 s on 4 vCPUs (AMD EPYC).", "r²SCAN single point, 24 runs (spin-polarised): from 1.9 min (96 atoms, 18 k-points) to 11 min (160 atoms, 36 k-points) on 16 vCPUs (AMD EPYC), summing to 1.9 h.", "phono3py and FourPhonon, phonon Boltzmann transport with three-phonon scattering and randomly sampled four-phonon processes, after a fit of force constants to given forces (16 atoms, 343 three-phonon q-points): 72 s on 16 vCPUs (AMD EPYC).", "Together these used 30 vCPU-hours."]}}